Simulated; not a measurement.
{"formula": "Hf2CoAl3", "space_group": "P6_3/mmc", "property": "magnetic moments under pressure", "method": {"name": "r²SCAN, from cells of slightly less and more volume with the shape and atoms relaxed, at 0 K", "program": "dft", "known_error": "In our tests of r²SCAN on three strongly magnetic metals, the net moment's fall with pressure was within 12% of the measured one in two of them, but three times too small in YFe₂, and in 29 crystals whose d ln m/d ln V was 1 or more, another meta-GGA found no magnetic order in half, and typically differed by a factor of two in the rest."}, "notes": ["The values leave out spin–orbit coupling.", "The remaining notes are on the crystal's structure and ground state.", "r²SCAN can give a metal moments that are too large, or that the real one lacks, and can choose the wrong order."], "structure": {"cell": {"a": 5.2, "c": 8.257}, "sites": [["Hf", "4f", "1/3", "2/3", 0.0607], ["Co", "2a", 0, 0, 0], ["Al", "6h", 0.8338, 0.6676, 0.25]], "relaxed_in": "r²SCAN", "starting_structure": "a calculated one from the Materials Project"}, "values": {"log_moment_slope_with_log_volume": 0.91, "hydrostatic_bulk_modulus_GPa": 137}, "ground_state": {"method": "r²SCAN", "program": "dft", "energy_above_hull_meV_per_atom": 0, "magnetic_order": "ferromagnetic"}, "notes_on_the_results": {"notes": ["With 2% less and more volume (steps of 0.02 in ln V), and the shape and atoms relaxed, in the same magnetic order, the pressure changes by +2.85 and −2.63 GPa, which is a bulk modulus of 137 GPa. Each 1% of volume changes a by 0.34% and c by 0.33%.", "The integral of the spin density's size, which is 0.36 μB per atom, changes by −1.81% when squeezed and by +1.81% when stretched, so d ln m/d ln V is 0.91. The net moment changes by −0.012 and +0.012 μB per formula unit."]}, "run_times": {"this_property": ["r²SCAN relaxation in a fixed cell, 5 runs (12 atoms, 600 k-points, spin-polarised): from 12 s to 26 s (both of those: 2 steps) on 16 vCPUs (AMD EPYC), summing to 95 s."]}}